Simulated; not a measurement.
{"formula": "InAlTeO6", "space_group": "P-31c", "property": "Seebeck coefficient against doping and temperature", "of": {"carriers": "electrons"}, "method": {"name": "Boltzmann equation at a constant relaxation time, on r²SCAN's bands with spin–orbit coupling", "program": "The DFT code and BoltzTraP2 26.3.1", "known_error": "In our only tests with gaps over 1 eV in r²SCAN, on three oxides and TiCoSb, whose gaps reach 2.2 eV, it fell short of all 14 measured coefficients, typically by a third. Our checks add no k-points between the lines that a note describes, so a value can occasionally be off by several times what they show, above all where many bands cross near an edge, as in a supercell."}, "notes": ["Each mass is that of one parabolic band with as many electrons and the same conductivity or Seebeck coefficient.", "The values without an axis are for grains of all orientations side by side.", "While one sign of carrier conducts, the coefficient depends on how the relaxation time changes with energy, and not on its length. The second set of values has scattering in proportion to the density of states, which in doped crystals missed measurements by more, nearly always falling short, and sometimes had the wrong sign.", "The highest power factor is sought among the dopings of 10¹⁷ to 10²¹ per cm³ that give the coefficient the carriers' own sign, and leave the Fermi level within 0.5 eV of the gap.", "Doping only moves the Fermi level in the static crystal's bands, which is crude at 10²¹ per cm³. Phonon drag and polarons are left out, and whether the crystal can be so doped or so heated isn't calculated.", "The remaining notes are on the crystal's structure and ground state.", "The gap in r²SCAN is typically 20 to 30% too narrow, by our tests."], "caution": "Some of these results are doubtful; see the notes after them.", "values": {"net_doping_per_cm3": [1e+18, 1e+19, 1e+20, 1e+21], "seebeck_coefficient_microvolt_per_K": {"300 K": [-341, -158, -44, null], "600 K": [-432, -239, -85, null], "900 K": [-486, -291, -120, null]}, "seebeck_coefficient_with_scattering_by_density_of_states_microvolt_per_K": {"300 K": [-296, -120, -24, null], "600 K": [-383, -193, -51, null], "900 K": [-434, -240, -77, null]}, "seebeck_coefficient_by_axis_microvolt_per_K": {"a": {"300 K": [-341, -158, -44, null], "600 K": [-432, -239, -85, null], "900 K": [-486, -291, -120, null]}, "c": {"300 K": [-341, -158, -44, null], "600 K": [-431, -239, -84, null], "900 K": [-485, -290, -120, null]}}, "conductivity_over_relaxation_time_1e18_per_ohm_m_s": {"300 K": [0.09, 0.89, 8.1, null], "600 K": [0.087, 0.86, 7.9, null], "900 K": [0.083, 0.83, 7.7, null]}, "conductivity_over_relaxation_time_by_axis_1e18_per_ohm_m_s": {"a": {"300 K": [0.093, 0.91, 8.3, null], "600 K": [0.089, 0.88, 8.2, null], "900 K": [0.086, 0.85, 8.0, null]}, "c": {"300 K": [0.085, 0.84, 7.6, null], "600 K": [0.081, 0.81, 7.4, null], "900 K": [0.078, 0.77, 7.2, null]}}, "fermi_level_above_the_conduction_band_bottom_eV": {"300 K": [-0.04, 0.04, 0.24, null], "600 K": [-0.13, 0.0, 0.23, null], "900 K": [-0.24, -0.06, 0.21, null]}, "conductivity_mass_in_electron_masses": {"300 K": [0.31, 0.32, 0.35, null], "600 K": [0.33, 0.33, 0.36, null], "900 K": [0.34, 0.34, 0.37, null]}, "seebeck_mass_in_electron_masses": {"300 K": [0.3, 0.31, 0.32, null], "600 K": [0.31, 0.31, 0.32, null], "900 K": [0.31, 0.32, 0.32, null]}, "highest_power_factor_over_relaxation_time_1e10_W_per_m_K2_s": {"300 K": 2.3, "600 K": 6.3, "900 K": 11}, "doping_at_that_power_factor_per_cm3": {"300 K": 1e+19, "600 K": 4e+19, "900 K": 8e+19}, "seebeck_coefficient_at_that_power_factor_microvolt_per_K": {"300 K": -132, "600 K": -132, "900 K": -137}, "gap_of_these_bands_eV": 2.83}, "structure": {"cell": {"a": 4.998, "c": 9.197}, "sites": [["In", "2b", 0, 0, 0], ["Al", "2c", "1/3", "2/3", 0.25], ["Te", "2d", "2/3", "1/3", 0.25], ["O", "12i", 0.0031, 0.3611, 0.1371]], "relaxed_in": "r²SCAN", "starting_structure": "a calculated one from the Alexandria database"}, "ground_state": {"method": "r²SCAN", "program": "dft", "energy_above_hull_meV_per_atom": 12, "magnetic_order": "none"}, "notes_on_the_results": {"notes": ["The bands have a gap of 2.83 eV, against a gap of 2.83 eV without spin–orbit coupling.", "Within 0.3 eV of their bottom, the conduction bands have minima at Γ (one valley).", "The sums count the calculated bands' states within 1.2 eV of the band edges, with BoltzTraP2's limit on the Fermi function's argument (fd._FD_XMAX) set to 60. For the second set, our script finds the mean squared velocity at each energy in bins of 0.005 meV, on up to eight randomly shifted k-meshes.", "BoltzTraP2 interpolated the bands from 435 k-points that symmetry leaves distinct, and misses further points near the edges by about 1 meV. The crystal's lattice planes lie up to 9.2 Å apart, so each k-point near a band edge was put on a line of 16 across the zone, at right angles to those planes. As a check, the sums were repeated with lines of half as many, and with a Fourier series that is smoother from one line to the next, each time with other random shifts. That changes the given tables of Seebeck coefficients and conductivities by 2% or less, with a coefficient's size taken as at least 86 μV/K and at most 500.", "A null Seebeck coefficient at one doping is where the Fermi level would lie over 0.5 eV beyond the gap, which wasn't calculated."]}, "run_times": {"this_property": ["r²SCAN+SOC single point with band energies, 3 runs (18 atoms, 48 k-points): from 9 s (bands at 35 k-points) to 76 s (bands at 125 k-points) on 16 vCPUs, summing to 98 s.", "r²SCAN+SOC single point with band energies, 2 runs (18 atoms, 48 k-points): 70 s (bands at 147 k-points) and 81 s (bands at 148 k-points) on 16 vCPUs (Intel Xeon).", "BoltzTraP2, band interpolation and Boltzmann transport, 3 runs (18 atoms, 14 bands): from 18 s (287 irreducible k-points) to 24 s (435 irreducible k-points) on 4 vCPUs (AMD EPYC), summing to 65 s.", "BoltzTraP2, band interpolation and search for valleys (18 atoms, 14 bands, 146 irreducible k-points): 3 s on 4 vCPUs (AMD EPYC).", "Together these used 71 vCPU-minutes."]}}